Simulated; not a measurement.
{"formula": "SrCu2O4", "space_group": "I4_1/a", "property": "point defect", "of": {"defect": "C on O's site"}, "method": {"name": "HSE06 supercell at one k-point, with the atoms held where r²SCAN left them after a search in PBEsol, and corrected for its size", "program": "VASP 6.6.1, with our DFT code for the band gap and the permittivities, and pydefect 0.10.1 for the correction"}, "notes": ["Charges from +2 to −2 were calculated, in a supercell of 70 atoms whose images lie 9.5 Å apart. There, at one mean-value k-point, away from Γ, VASP relaxed 14 defect structures with PBEsol, and then, with r²SCAN, the best at each charge that the defect held. A relaxation stops, often at its first step in the second functional, once it is predicted to gain under 4 meV more in the first or 8 meV in the second, and that gain is counted. One that runs out of steps may have up to 50 meV left. The size correction (after Kumagai and Oba) uses a static permittivity of 9.6 to 14.7 by axis.", "Only the nearest neighbours are listed, so longer bonds may be left out.", "The remaining notes are on the crystal's structure and ground state.", "In our tests on oxides and fluorides of Cu or Ag that is beyond divalent, the gap in r²SCAN was typically 45 to 65% narrower than HSE06's, which may itself be too wide."], "caution": "Some of these results are doubtful; see the notes after them.", "structure": {"origin_choice": 2, "cell": {"a": 5.954, "c": 9.464}, "sites": [["Sr", "4a", 0, 0.25, 0.125], ["Cu", "8d", 0, 0, 0.5], ["O", "16f", 0.1426, 0.0103, 0.3283]], "relaxed_in": "r²SCAN", "starting_structure": "a calculated one, made by putting other elements into a structure from the Materials Project or the Crystallography Open Database and relaxing it with the learned potential PET-OMat"}, "values": {"host_band_gap_eV": 2.31, "stable_charges": [1, 0], "further_charges_may_be_stable": true, "transition_levels": [{"charges": "+1/0", "above_valence_band_eV": null, "below_conduction_band_eV": null}]}, "ground_state": {"method": "r²SCAN", "program": "our DFT code", "energy_above_hull_meV_per_atom": 0, "magnetic_order": "none"}, "notes_on_the_results": {"notes": ["VASP then ran HSE06 on three of the defect's structures and on the perfect cell, with the atoms held. Those are the states that were stable in r²SCAN or might become so, and the hybrid hasn't tested any other charge. The valence-band top is the perfect cell's highest level, moved by r²SCAN's step from its k-point to the true top, and the gap of 2.3 eV is HSE06's by our DFT code.", "As the Fermi level rises through the gap, the defect's charge goes from +1 to 0. (+1/0) isn't settled: at a charge of 0, a further electron may well be held like the one before it, but this method can't show by how much. It isn't known whether the defect can turn negative.", "Counting from the valence-band top, the study from r²SCAN's energies, in the same gap, has (+1/0) not settled.", "At a charge of +1, with one unpaired electron and 64% of the atoms' spin on four Cu, it has 2 O at 1.30 to 1.34 Å and 2 Cu at 1.95 to 1.99 Å, where O had 2 Cu at 1.83 Å and 2 Sr at 2.54 to 2.60 Å (of which 2 Sr are now 3.47 Å away), and lies 1.0 Å off the site, and one Cu atom has moved 0.8 Å away from the defect's site.", "At a charge of +2, HSE06 leaves a force of 1.0 eV/Å, net of any in the perfect cell, on an atom of a localised state that misses being stable by 0.16 eV, so that state might gain up to some tenths of an eV by relaxing.", "These further numbers aren't settled. By HSE06's own states, at +2, +1 and 0, (+1/0) lies 0.51 eV inside the conduction band."], "on_the_method": {"known_error": "Only two deep acceptors' levels were checked, which were 0.06 and 0.13 eV deeper than measured."}}, "run_times": {"this_property": ["Our DFT code, r²SCAN single point (14 atoms, 4×4×4 k-mesh): 5 s on 4 vCPUs (Intel Xeon 6975P-C).", "Our DFT code, HSE06 single point with band energies (14 atoms, 5×5×5 k-mesh, bands at 1 k-point): 53 s on 16 vCPUs (Intel Xeon).", "Our DFT code, r²SCAN single point with band energies (14 atoms, 5×5×5 k-mesh, bands at 4 k-points): 5 s on 4 vCPUs (AMD EPYC).", "Our DFT code, r²SCAN DFPT Γ-point phonons, permittivity and Born charges with their ground state (14 atoms, 128 k-points, further k-points of its own for the field's response): 48 s on 16 vCPUs (Intel Xeon).", "pydefect, finite-size charge corrections, 15 runs: 2 to 3 s each on 4 vCPUs (AMD EPYC), summing to 31 s.", "Its runs, timed or not, include those on the perfect crystal, and the semilocal search for the defect's structures."]}}